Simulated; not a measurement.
{"molecule": "ZrF2(NMe2)", "what": "How (dimethylamido)difluorozirconium ionises, takes up an electron and breaks into ions, in the gas", "formula": "C2H6F2NZr", "ligands": {"NMe2": "dimethylamido"}, "about": "Each species is calculated as one molecule in vacuum, in its lowest form found. Molecules are chosen to fill series, and some have never been made.", "series": ["The ions of MF2(NMe2), in the gas", "The ions of Zr(NMe2)X2, in the gas", "The ions of ZrF2X, in the gas", "The ions of ZrFₙ(NMe2), in the gas", "The ions of ZrF₃₋ₙ(NMe2)ₙ, in the gas", "The ions of ZrF2(NMe2)ₙ, in the gas", "Ions by the loss of F from MF2(NMe2), in the gas", "Ions by the loss of X from Zr(NMe2)X2, in the gas", "Ions by the loss of F from ZrF2X, in the gas", "Ions by the loss of F from ZrFₙ(NMe2), in the gas", "Ions by the loss of F from ZrF₃₋ₙ(NMe2)ₙ, in the gas", "Ions by the loss of F from ZrF2(NMe2)ₙ, in the gas", "Ions by the loss of NMe2 from MF2(NMe2), in the gas", "Ions by the loss of NMe2 from Zr(NMe2)X2, in the gas", "Ions by the loss of X from ZrF2X, in the gas", "Ions by the loss of NMe2 from ZrFₙ(NMe2), in the gas", "Ions by the loss of NMe2 from ZrF₃₋ₙ(NMe2)ₙ, in the gas"], "method": {"program": "PySCF 2.15.1, with density fitting. Our own code converges most of its orbitals, by direct minimisation, moves the atoms, and does some of its sums in a faster order.", "structures": "Relaxed in ωB97X-D3(BJ) and def2-TZVP (def2-SVP on C and H past 12 atoms), with core potentials beyond Kr, and with diffuse s and p functions for an anion. Differences of its forces gave the harmonic vibrations. Hirshfeld's charges and spins rest on spherical, spin-restricted Hartree–Fock atoms in their ground configurations, with fractional fillings.", "search": "A neutral's shapes, conformers and spins were searched with the learned potential OrbMol-v2, and then with DFT. Each ion was relaxed in its likely spins, first in def2-SVP, from the neutral's structure, from forms that the potential proposed and, with up to 8 atoms, from stretched and bent ones. NMe2⁺ also started with a hydrogen moved on to the radical's N, O or S. An ion is given in the lowest form that any start reached, even if its bonds changed. Other isomers weren't searched for, and may lie lower.", "energies": "Differences of single points on those structures, with all electrons and scalar relativity (X2C), in x2c-TZVPPall with diffuse s, p and d functions (on H, x2c-TZVPall with a diffuse s). Each electronic state is the lowest found in ωB97X-D3(BJ), and the other methods start from it. Open shells are unrestricted, and so is a singlet where that was found to lower it. The main method is ωB97M-V, whose VV10 term is added after convergence, and B2GP-PLYP is a double hybrid. Each species has the spin that is lowest in ωB97M-V, unless all three other functionals put another lower. PBE0, and r²SCAN more so, tend to spread a hole or an extra electron too widely, which makes such ions too stable. An anion counts only if it holds its electron, in ωB97M-V and at its own structure, since the energy of one that doesn't depends on the basis.", "CCSD(T)": "On BHandHLYP's determinant of the same state, in x2c-QZVPPall with diffuse s to f functions (on H, x2c-TZVPPall with diffuse s and p). The empty orbitals are cut to the natural ones with fillings over about 10⁻⁴, and MP2 adds the rest. The valence is correlated, with the outer core of groups 1 to 12 and the filled d shell of groups 13 and 14. It isn't extrapolated to a complete basis.", "shared_terms": "Every method's value includes the same spin–orbit shift, from two-component X2C with Boettger's screening, in a split-valence basis, with 30% exact and 70% non-collinear Slater exchange, whose spin part is scaled where a transition metal's spin would otherwise change. In tests that scaling itself lowered a state by up to 0.14 eV (2% of an ionisation energy), and which states had it isn't recorded. The shift can also miss much of a degenerate level's lowering, which matters most in small radicals of heavy metals. Adiabatic values and thresholds are for 0 K, with the same unscaled zero-point energies. Vertical ones have none. An affinity is positive where the anion lies below the neutral.", "neutrals_whose_search_was_refined_in_PBE0-D3(BJ)_in_dft": ["ZrF2", "NMe2"]}, "checks_against_measurements": ["On 24 measured vertical ionisation energies of transition metals' compounds (d⁰ and d¹⁰ halides and oxides, metallocenes and two carbonyls), ωB97M-V is off by a mean of 0.22 eV (2.3%), which passes the limit of 5% that was set beforehand, as do its trends. It had no case like this one, so this counts as unchecked.", "On 23 measured adiabatic ionisation energies of transition metals' compounds (small oxides, carbonyls, Cp compounds and three monofluorides), ωB97M-V is off by a mean of 0.22 eV (2.9%), which passes the limit of 5% that was set beforehand, as do its trends. It had no case like this one, so this counts as unchecked.", "On 36 measured adiabatic electron affinities of transition metals' compounds (mostly oxides and carbonyls, with only two halides), ωB97M-V is off by a mean of 0.20 eV (9.8%), which passes the limit of 12% that was set beforehand, as do its trends. It had no case like this one, so this counts as unchecked.", "On 14 measured vertical detachment energies (two thirds of them of metal halides' closed-shell anions), ωB97M-V is off by a mean of 0.13 eV (2.7%), but that is too few to judge. It gave no value for 1 more. Its mean signed error is -2.0%, and its largest is 0.22 eV. Its differences between related molecules are 17% off, and 5 of the 5 that are clearly not zero have the right sign. The other methods' mean errors are PBE0-D3(BJ) 11.1% on 14, r²SCAN-D4 15.0% on 14, B2GP-PLYP-D3(BJ) 5.4% on 14, CCSD(T) 1.2% on 14.", "On 16 measured thresholds of dissociative ionisation (of halomethanes, three hydrides and three carbonyls), ωB97M-V is off by a mean of 0.25 eV (2.1%), which passes the limit of 3% that was set beforehand, as do its trends. It had no case like this one, so this counts as unchecked.", "Vertical affinities and the other thresholds have no check of their own."], "check_of_the_search": "120 of these molecules, of up to 25 atoms, were drawn at random and calculated again from other starts, with twice the search. Of 63 main-group ones, 59 kept their ionisation energies and adiabatic affinity within 0.05 eV (about 0.5% of an ionisation energy), and in 1 a value changed by over 0.2 eV or only one search found the ion. Of 57 with a transition metal, 54 kept their ionisation energies and adiabatic affinity within 0.05 eV (about 0.5% of an ionisation energy), and in none a value changed by over 0.2 eV or only one search found the ion.", "check_in_a_second_code": "Psi4 1.11 repeated ωB97M-V's single points for 56 small molecules drawn at random, from its own first guess and with no search for the electronic state. Of 99 adiabatic ionisation energies and affinities, 88 agree within 0.02 eV (about 0.2% of an ionisation energy, or 1% of an affinity), and 9 differ by over 0.1 eV. In 8 of those Psi4's total energies are the higher, as they would be if it stopped in a higher state. The median difference is 0.3 meV. ", "doubts": ["Some of these results are doubtful; see the notes after them."], "ionisation": {"vertical_ionisation_energy": {"eV": {"ωB97M-V": 6.8, "PBE0-D3(BJ)": 6.83, "r²SCAN-D4": 6.79, "B2GP-PLYP-D3(BJ)": 6.77, "CCSD(T)": 6.81}, "agreement": "They agree on its sign, and span 0.06 eV (1% of ωB97M-V's).", "of_which_eV": {"spin–orbit": 0.0}}, "adiabatic_ionisation_energy": {"eV": {"ωB97M-V": 6.66, "PBE0-D3(BJ)": 6.68, "r²SCAN-D4": 6.67, "B2GP-PLYP-D3(BJ)": 6.65, "CCSD(T)": 6.69}, "agreement": "They agree on its sign, and span 0.04 eV (1% of ωB97M-V's).", "of_which_eV": {"zero-point": 0.03, "spin–orbit": 0.0}}, "the_ion's_relaxation_from_the_neutral's_structure_in_ωB97M-V_eV": -0.17, "the_orbital_that_is_emptied_in_ωB97M-V": {"percent_on": {"Zr 4d": 62, "Zr 5s": 34}, "rms_radius_Å": 1.6, "without_that_electron_it_is_a": "singlet"}}, "attachment": {"vertical_electron_affinity": {"eV": {"ωB97M-V": 0.49, "PBE0-D3(BJ)": 0.43, "r²SCAN-D4": 0.37, "B2GP-PLYP-D3(BJ)": 0.54, "CCSD(T)": 0.65}, "agreement": "They agree on its sign, and span 0.28 eV (57% of ωB97M-V's).", "of_which_eV": {"spin–orbit": 0.0}}, "adiabatic_electron_affinity": {"eV": {"ωB97M-V": 0.57, "PBE0-D3(BJ)": 0.48, "r²SCAN-D4": 0.43, "B2GP-PLYP-D3(BJ)": 0.6, "CCSD(T)": 0.71}, "agreement": "They agree on its sign, and span 0.28 eV (49% of ωB97M-V's).", "of_which_eV": {"zero-point": 0.04, "spin–orbit": 0.0}}, "anion's_vertical_detachment_energy": {"eV": {"ωB97M-V": 0.59, "PBE0-D3(BJ)": 0.51, "r²SCAN-D4": 0.45, "B2GP-PLYP-D3(BJ)": 0.62, "CCSD(T)": 0.73}, "agreement": "They agree on its sign, and span 0.28 eV (47% of ωB97M-V's).", "of_which_eV": {"spin–orbit": 0.0}}, "the_ion's_relaxation_from_the_neutral's_structure_in_ωB97M-V_eV": -0.04, "the_extra_electron's_orbital_in_the_relaxed_anion_in_ωB97M-V": {"percent_on": {"Zr 4d": 47, "Zr 5s": 47, "beyond the free atoms' filled and partly filled shells": 5}, "rms_radius_Å": 2.3, "without_that_electron_it_is_a": "doublet"}}, "breaking": {"a_threshold_is": "The least energy that an electron has to bring, for two parts at rest in their lowest forms. An ion can appear later than that, since no barrier or rate of breaking is calculated, and attachment happens only at the molecule's resonances, which aren't calculated either. A negative threshold means that the step gives out energy. To break a bond into neutrals or an ion pair, an electron usually has to excite the molecule first, which can take several eV more than the energy given. Only the breaks that are listed were calculated, and another, such as one within a ligand or the loss of H2 or HX, may need less.", "breaks": [{"parts": [{"species": "ZrF(NMe2)", "name": "(dimethylamido)fluorozirconium", "spins": {"ZrF(NMe2)": "triplet", "ZrF(NMe2)⁺": "doublet", "ZrF(NMe2)⁻": "doublet"}, "in_ωB97M-V_eV": {"adiabatic ionisation energy": 6.0, "adiabatic electron affinity": 0.77}}, {"species": "F", "name": "fluorine atom", "spins": {"F": "doublet", "F⁺": "triplet", "F⁻": "singlet"}, "in_ωB97M-V_eV": {"adiabatic ionisation energy": 17.43, "adiabatic electron affinity": 3.34}}], "thresholds": [{"bond dissociation energy at 0 K": "ZrF2(NMe2) → ZrF(NMe2) + F", "eV": {"ωB97M-V": 7.06, "PBE0-D3(BJ)": 6.86, "r²SCAN-D4": 6.99, "B2GP-PLYP-D3(BJ)": 7.05, "CCSD(T)": 7.08}, "agreement": "They agree on its sign, and span 0.22 eV (3% of ωB97M-V's).", "of_which_eV": {"zero-point": -0.06, "spin–orbit": -0.01}}, {"dissociative ionisation": "e⁻ + ZrF2(NMe2) → ZrF(NMe2)⁺ + F + 2 e⁻", "eV": {"ωB97M-V": 13.06, "PBE0-D3(BJ)": 12.94, "r²SCAN-D4": 13.04, "B2GP-PLYP-D3(BJ)": 13.06, "CCSD(T)": 13.13}, "agreement": "They agree on its sign, and span 0.19 eV (1% of ωB97M-V's).", "of_which_eV": {"zero-point": -0.05, "spin–orbit": 0.0}, "dissociation_energy_of_ZrF2(NMe2)⁺_into_these_in_ωB97M-V_eV": 6.4}, {"dissociative ionisation": "e⁻ + ZrF2(NMe2) → ZrF(NMe2) + F⁺ + 2 e⁻", "eV": {"ωB97M-V": 24.49, "PBE0-D3(BJ)": 24.29, "r²SCAN-D4": 24.51, "B2GP-PLYP-D3(BJ)": 24.41, "CCSD(T)": 24.41}, "agreement": "They agree on its sign, and span 0.22 eV (1% of ωB97M-V's).", "of_which_eV": {"zero-point": -0.06, "spin–orbit": -0.01}, "dissociation_energy_of_ZrF2(NMe2)⁺_into_these_in_ωB97M-V_eV": 17.83}, {"dissociative attachment": "e⁻ + ZrF2(NMe2) → ZrF(NMe2)⁻ + F", "eV": {"ωB97M-V": 6.29, "PBE0-D3(BJ)": 6.28, "r²SCAN-D4": 6.43, "B2GP-PLYP-D3(BJ)": 6.35, "CCSD(T)": 6.22}, "agreement": "They agree on its sign, and span 0.21 eV (3% of ωB97M-V's).", "of_which_eV": {"zero-point": -0.1, "spin–orbit": -0.02}, "dissociation_energy_of_ZrF2(NMe2)⁻_into_these_in_ωB97M-V_eV": 6.86}, {"dissociative attachment": "e⁻ + ZrF2(NMe2) → ZrF(NMe2) + F⁻", "eV": {"ωB97M-V": 3.73, "PBE0-D3(BJ)": 3.64, "r²SCAN-D4": 3.7, "B2GP-PLYP-D3(BJ)": 3.69, "CCSD(T)": 3.74}, "agreement": "They agree on its sign, and span 0.10 eV (3% of ωB97M-V's).", "of_which_eV": {"zero-point": -0.06, "spin–orbit": -0.01}, "dissociation_energy_of_ZrF2(NMe2)⁻_into_these_in_ωB97M-V_eV": 4.3}, {"ion pair": "e⁻ + ZrF2(NMe2) → ZrF(NMe2)⁺ + F⁻ + e⁻", "eV": {"ωB97M-V": 9.73, "PBE0-D3(BJ)": 9.72, "r²SCAN-D4": 9.75, "B2GP-PLYP-D3(BJ)": 9.7, "CCSD(T)": 9.78}, "agreement": "They agree on its sign, and span 0.08 eV (1% of ωB97M-V's).", "of_which_eV": {"zero-point": -0.05, "spin–orbit": 0.0}}]}, {"parts": [{"species": "ZrF2", "name": "zirconium difluoride", "spins": {"ZrF2": "triplet"}, "notes": ["Its ions weren't calculated here."]}, {"species": "NMe2", "name": "dimethylaminyl radical", "spins": {"NMe2": "doublet", "NMe2⁺": "singlet", "NMe2⁻": "singlet"}, "in_ωB97M-V_eV": {"adiabatic ionisation energy, to NMe2⁺ (rearranged)": 5.76, "adiabatic electron affinity": 0.47}, "notes": ["NMe2⁺ has 1 stretched or broken C–H bond (1.97 Å) and 1 new N–H contact at a bonding distance (1.02 Å).", "In the search's def2-SVP, the lowest form with the neutral's bonds is a triplet 3.2 eV higher, which may not be a minimum."]}], "thresholds": [{"bond dissociation energy at 0 K": "ZrF2(NMe2) → ZrF2 + NMe2", "eV": {"ωB97M-V": 4.12, "PBE0-D3(BJ)": 4.04, "r²SCAN-D4": 3.98, "B2GP-PLYP-D3(BJ)": 4.25, "CCSD(T)": 4.26}, "agreement": "They agree on its sign, and span 0.28 eV (7% of ωB97M-V's).", "of_which_eV": {"zero-point": -0.13, "spin–orbit": -0.01}}, {"dissociative ionisation": "e⁻ + ZrF2(NMe2) → ZrF2 + NMe2⁺ (rearranged) + 2 e⁻", "eV": {"ωB97M-V": 9.87, "PBE0-D3(BJ)": 9.92, "r²SCAN-D4": 9.97, "B2GP-PLYP-D3(BJ)": 9.98, "CCSD(T)": 10.0}, "agreement": "They agree on its sign, and span 0.13 eV (1% of ωB97M-V's).", "of_which_eV": {"zero-point": 0.02, "spin–orbit": -0.01}, "dissociation_energy_of_ZrF2(NMe2)⁺_into_these_in_ωB97M-V_eV": 3.21}, {"dissociative attachment": "e⁻ + ZrF2(NMe2) → ZrF2 + NMe2⁻", "eV": {"ωB97M-V": 3.65, "PBE0-D3(BJ)": 3.64, "r²SCAN-D4": 3.58, "B2GP-PLYP-D3(BJ)": 3.79, "CCSD(T)": 3.75}, "agreement": "They agree on its sign, and span 0.21 eV (6% of ωB97M-V's).", "of_which_eV": {"zero-point": -0.2, "spin–orbit": -0.01}, "dissociation_energy_of_ZrF2(NMe2)⁻_into_these_in_ωB97M-V_eV": 4.22}]}], "notes": ["Some or all of the channels that give an ion of ZrF2 are missing here, and they may need much less than those given."]}, "structures": [{"species": "ZrF2(NMe2)", "spin": "doublet", "⟨S²⟩_in_ωB97M-V": 0.75, "starts_relaxed": {"by the learned potential": 24, "by DFT": 1}, "in_ωB97X-D3(BJ)": {"parts": [{"part": "Zr", "count": 1, "Hirshfeld_charge_e": 0.71, "Hirshfeld_spin": 0.96}, {"part": "F", "count": 2, "distances_Å": {"Zr–F": 1.929}, "Hirshfeld_charge_e": -0.3, "Hirshfeld_spin": 0.01}, {"part": "NMe2", "count": 1, "distances_Å": {"Zr–N": 2.006}, "Hirshfeld_charge_e": -0.1, "Hirshfeld_spin": 0.02}], "angles_degrees": {"F–Zr–F": [126], "F–Zr–N": [117]}, "zero_point_energy_eV": 2.332, "atoms_Å": "Zr 0.000 0.000 0.000; F -1.675 -0.491 -0.822; F 0.224 1.127 1.549; C 1.681 -1.563 -2.025; N 1.673 -0.708 -0.851; C 3.005 -0.406 -0.357; H 2.164 -2.525 -1.812; H 2.217 -1.090 -2.857; H 0.659 -1.768 -2.358; H 2.952 0.236 0.528; H 3.601 0.117 -1.116; H 3.542 -1.321 -0.075"}}, {"species": "ZrF2(NMe2)⁺", "spin": "singlet", "spins_relaxed": ["singlet", "triplet"], "starts_relaxed": {"by the learned potential": 26, "by DFT": 3}, "in_ωB97X-D3(BJ)": {"parts": [{"part": "Zr", "count": 1, "Hirshfeld_charge_e": 1.28}, {"part": "F", "count": 2, "distances_Å": {"Zr–F": 1.876}, "Hirshfeld_charge_e": -0.22}, {"part": "NMe2", "count": 1, "distances_Å": {"Zr–N": 1.932}, "Hirshfeld_charge_e": 0.17}], "angles_degrees": {"F–Zr–F": [123], "F–Zr–N": [111]}, "zero_point_energy_eV": 2.361, "atoms_Å": "Zr 0.000 0.000 0.000; F 1.747 -0.596 -0.333; F -1.502 -1.118 -0.099; C 0.736 2.555 -1.375; N -0.340 1.695 -0.862; C -1.693 2.177 -1.169; H 0.665 3.547 -0.922; H 0.650 2.651 -2.460; H 1.716 2.131 -1.142; H -2.448 1.484 -0.788; H -1.851 3.155 -0.709; H -1.820 2.267 -2.251"}}, {"species": "ZrF2(NMe2)⁻", "spin": "singlet", "spins_relaxed": ["singlet", "triplet"], "starts_relaxed": {"by the learned potential": 44, "by DFT": 4}, "in_ωB97X-D3(BJ)": {"parts": [{"part": "Zr", "count": 1, "Hirshfeld_charge_e": 0.05}, {"part": "F", "count": 2, "distances_Å": {"Zr–F": 1.959}, "Hirshfeld_charge_e": -0.35}, {"part": "NMe2", "count": 1, "distances_Å": {"Zr–N": 2.055}, "Hirshfeld_charge_e": -0.35}], "angles_degrees": {"F–Zr–F": [126], "F–Zr–N": [117]}, "zero_point_energy_eV": 2.294, "atoms_Å": "Zr 0.000 0.000 0.000; F -1.709 -0.480 -0.827; F 0.222 1.127 1.586; C 1.721 -1.577 -2.039; N 1.710 -0.729 -0.875; C 3.037 -0.438 -0.394; H 2.201 -2.550 -1.835; H 2.262 -1.113 -2.882; H 0.700 -1.781 -2.377; H 2.994 0.207 0.490; H 3.645 0.084 -1.154; H 3.582 -1.355 -0.108"}}], "notes_on_the_results": {"doubts": ["The methods disagree on the spin of ZrF(NMe2): the singlet is lower in ωB97M-V, by up to 0.04 eV. The relaxed ZrF(NMe2) is taken as the triplet in every method.", "The singlet of ZrF2 lies too close to its triplet to be sure of its spin."]}, "run_times": ["search over shapes, conformers and spins, with the learned potential OrbMol-v2, 2 runs (11 to 12 atoms): 26 to 35 s each on 4 vCPUs (AMD EPYC).", "ωB97X-D3(BJ) relaxations of a neutral species, with its vibrations, and its single points in four functionals and with spin–orbit coupling, and its ions at that structure, its Hartree–Fock orbitals and its dipole in small fields, in PySCF, 2 runs (11 to 12 atoms): 1,010 to 1,091 s each on 8 vCPUs (AMD EPYC, Intel Xeon).", "CCSD(T) in a quadruple-zeta basis, in PySCF, 12 runs (11 to 12 atoms): 338 to 4,055 s each on 16 vCPUs (AMD EPYC, Intel Xeon).", "search over the ions' shapes, conformers and spins, with the learned potential OrbMol-v2, 3 runs (9 to 12 atoms): 53 to 78 s each on 4 vCPUs (AMD EPYC).", "ωB97X-D3(BJ) relaxations of a cation, with its vibrations, and its single points in four functionals and with spin–orbit coupling, in PySCF, 2 runs (11 to 12 atoms): 747 to 758 s each on 8 vCPUs (AMD EPYC).", "ωB97X-D3(BJ) relaxations of an anion, with its vibrations, and its single points in four functionals and with spin–orbit coupling, in PySCF, 2 runs (11 to 12 atoms): 711 to 1,381 s each on 8 vCPUs (AMD EPYC, Intel Xeon).", "ωB97X-D3(BJ) relaxations of a neutral species, with its vibrations, and its single points in four functionals and with spin–orbit coupling, and its ions at that structure, its Hartree–Fock orbitals and its dipole in small fields, in PySCF, 2 runs (1 to 9 atoms): 14 to 333 s each on 4 vCPUs (AMD EPYC).", "CCSD(T) in a quadruple-zeta basis, in PySCF, 6 runs (1 to 9 atoms): 7 to 250 s each on 4 vCPUs (AMD EPYC, Intel Xeon).", "ωB97X-D3(BJ) relaxations of a cation, with its vibrations, and its single points in four functionals and with spin–orbit coupling, in PySCF, 2 runs (1 to 9 atoms): 10 to 185 s each on 4 vCPUs (AMD EPYC, Intel Xeon).", "ωB97X-D3(BJ) relaxations of an anion, with its vibrations, and its single points in four functionals and with spin–orbit coupling, in PySCF, 2 runs (1 to 9 atoms): 13 to 236 s each on 4 vCPUs (AMD EPYC).", "ωB97X-D3(BJ) relaxations of a neutral species, with its vibrations, and its single points in four functionals and with spin–orbit coupling, in PySCF (3 atoms): 160 s on 4 vCPUs (AMD EPYC).", "CCSD(T) in a quadruple-zeta basis, in PySCF (3 atoms): 51 s on 8 vCPUs (AMD EPYC)."]}